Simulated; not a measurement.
{"formula": "SnSeS", "space_group": "P3m1", "property": "lattice thermal conductivity", "of": {"temperature_K": 600}, "method": {"name": "the phonons' Boltzmann equation with three-phonon, four-phonon and isotope scattering, and wave-like tunnelling between branches, on forces from r²SCAN+rVV10", "program": "The DFT code, phono3py 4.13 and FourPhonon 1.3, with our own scripts for the force constants", "known_error": "In our test of r²SCAN+rVV10 near 300 K on 14 crystals of layers or chains, and none of molecules, it was typically a factor of 1.4 from the measured value, and mostly too high."}, "notes": ["Se and S are ordered here on sites with like surroundings, over which a real sample may mix them at random. The conductivity is the ordered model's. Scattering by disorder is left out, so the disordered alloy's may be several times lower, above all where it mixes unlike masses.", "The conductivity is a mean over directions, for the perfect lattice as it is at 0 K, whether or not that survives to this temperature.", "The force constants were fitted to the forces in 128 randomly displaced supercells, with Born charges found by perturbation theory with r²SCAN.", "Across weak bonds the value is the least sure: in three layered crystals, other random supercells moved it by 11 to 24%, and the ratio of the best direction to the worst by up to 37%.", "The strongest bonds set the cubic forces' share, which says little of a loosely held atom.", "The carriers' medians are weighted by the heat that each mode carries, and that of the free path needn't be the product of the other two. These medians follow whichever modes still carry the heat, so more scattering can raise them.", "The carriers' speed along a direction is only its part that way, and the figures that name no direction are of the mean.", "Branches are counted from the lowest at each wavevector.", "The phonons' mesh has 5,733 wavevectors, and a listed mode's share of the heat is that of all its equivalent wavevectors together. The modes nearest Γ also stand for the longer waves that the mesh misses, so their shares, and those of the lowest frequencies, depend on the mesh.", "Tunnelling between branches is in the conductivity, and is left out of the shares of the heat and of the medians.", "Wavevectors q are in the reciprocal axes of the conventional cell.", "The values leave out spin–orbit coupling.", "The remaining notes are on the crystal's structure and ground state.", "The gap in r²SCAN+rVV10 is typically 20 to 30% too narrow, by our tests.", "With spin–orbit coupling a gap in r²SCAN+rVV10 is usually too narrow, so it needn't be nearer the real one than the gap without."], "caution": "Some of these results are doubtful; see the notes after them.", "structure": {"cell": {"a": 3.744, "c": 6.097}, "sites": [["Sn", "1a", 0, 0, 0], ["Se", "1b", "1/3", "2/3", 0.2611], ["S", "1c", "2/3", "1/3", 0.7624]], "relaxed_in": "r²SCAN+rVV10", "starting_structure": "a calculated one from the Materials Project"}, "values": {"conductivity_W_per_m_K": 4.1, "conductivity_by_axis_W_per_m_K": {"a": 5.6, "b": 5.6, "c": 0.91}, "isotopically_pure_conductivity_W_per_m_K": 4.1, "conductivity_in_100_nm_grains_W_per_m_K": 2.8, "conductivity_by_axis_within_one_100_nm_grain_W_per_m_K": {"a": 4.0, "b": 4.0, "c": 0.5}, "frequency_below_which_heat_is_carried_in_100_nm_grains_cm-1": {"50%": 62, "90%": 118}, "percent_of_heat_by_the_lowest_three_branches_in_100_nm_grains": 94, "lattice_thermal_diffusivity_mm2_per_s": 2.5, "isochoric_heat_capacity_MJ_per_m3_K": 1.65, "heat_carriers": {"median_free_path_nm": 25, "median_speed_km_per_s": 2.7, "median_lifetime_ps": 7.7, "percent_of_heat_capacity_that_carries_half_the_heat": 1.9}, "heat_carriers_along_the_best_direction": {"median_speed_km_per_s": 2.4, "median_lifetime_ps": 6.5, "percent_of_heat_capacity_that_carries_half_the_heat": 1.1}, "heat_carriers_along_the_worst_direction": {"median_speed_km_per_s": 1.4, "median_lifetime_ps": 43, "percent_of_heat_capacity_that_carries_half_the_heat": 0.09}, "frequency_below_which_heat_is_carried_cm-1": {"50%": 47, "90%": 107}, "percent_of_heat_by_frequency_cm-1": {"0 to 20": 12, "20 to 40": 29, "40 to 60": 18, "60 to 80": 14, "80 to 100": 13, "100 to 120": 7, "120 to 140": 2, "over 140": 4}, "percent_of_heat_by_branch": {"1": 16, "2": 31, "3": 48, "4": 1, "5": 1, "6": 0, "7 to 9": 2}, "modes_that_carry_the_most_heat": [{"branch": 3, "at": "q = (1/21, 0, 0)", "equivalent_wavevectors": 6, "frequency_cm-1": 24, "speed_km_per_s": 4.8, "lifetime_ps": 62, "percent_of_heat": 4.3}, {"branch": 3, "at": "q = (1/21, 0, 1/13)", "equivalent_wavevectors": 6, "frequency_cm-1": 24, "speed_km_per_s": 4.6, "lifetime_ps": 79, "percent_of_heat": 4.2}, {"branch": 2, "at": "q = (1/21, 0, 0)", "equivalent_wavevectors": 6, "frequency_cm-1": 14, "speed_km_per_s": 2.9, "lifetime_ps": 110, "percent_of_heat": 2.7}, {"branch": 3, "at": "q = (0, 1/21, 1/13)", "equivalent_wavevectors": 6, "frequency_cm-1": 25, "speed_km_per_s": 4.6, "lifetime_ps": 38, "percent_of_heat": 2.0}, {"branch": 2, "at": "q = (0, 1/21, 1/13)", "equivalent_wavevectors": 6, "frequency_cm-1": 15, "speed_km_per_s": 2.7, "lifetime_ps": 110, "percent_of_heat": 1.9}, {"branch": 3, "at": "q = (1/21, 0, 2/13)", "equivalent_wavevectors": 6, "frequency_cm-1": 27, "speed_km_per_s": 4.0, "lifetime_ps": 58, "percent_of_heat": 1.8}, {"branch": 3, "at": "q = (0, 0, 1/13)", "equivalent_wavevectors": 2, "frequency_cm-1": 10, "speed_km_per_s": 2.3, "lifetime_ps": 320, "percent_of_heat": 1.5}, {"branch": 3, "at": "q = (1/21, 1/21, 1/13)", "equivalent_wavevectors": 12, "frequency_cm-1": 41, "speed_km_per_s": 4.5, "lifetime_ps": 16, "percent_of_heat": 1.3}], "heat_capacity_weighted_anharmonic_linewidth_percent_of_frequency": 4.7, "cubic_forces_at_classical_thermal_displacements_percent_of_harmonic": 23, "four_phonon_percent_of_heat_carrying_phonons_scattering": 9, "tunnelling_percent_of_conductivity": 2}, "ground_state": {"method": "r²SCAN+rVV10", "program": "dft", "energy_above_hull_meV_per_atom": 14, "magnetic_order": "none"}, "notes_on_the_results": {"notes": ["The conductivity would be 11% higher without four-phonon scattering, and 7% lower in the relaxation-time approximation.", "Our own correction for the longest sound waves, which phono3py's mesh samples poorly, gives 8% of the conductivity.", "The grains' walls are taken to scatter every phonon. The conductivity in grains includes 0.09 W/(m K) of tunnelling, which was calculated again with the walls' scattering added to the modes' widths. The values by axis within one grain include tunnelling.", "By the fitted force constants, the lowest optical mode at Γ is 145 cm⁻¹, moving the atoms mostly perpendicular to c, with 66% of its kinetic energy on Se and 27% on Sn; and the lowest mode of the waves that double the cell, at A, is 24 cm⁻¹, moving the atoms mostly perpendicular to c, with 55% of its kinetic energy on Sn, 32% on Se and 13% on S. Under 40 cm⁻¹ the fit can be off by tens of cm⁻¹, and can hide a weak instability. A mode can be low because its atoms are heavy, so these shares needn't show which atom is held most loosely.", "At 600 K its phonons are strongly damped. Heat then also shifts their frequencies, which is left out, and can change the value by a third or more.", "A separate calculation of its harmonic spectrum, by frozen waves, found no imaginary mode at its own wavevectors.", "The remaining notes are on the crystal's structure and ground state.", "Another structure of this formula, one from OQMD in space group Pmn2_1, lies 9 meV per atom below the crystal."]}, "run_times": {"this_property": ["Drawing of randomly displaced supercells: 1 s on 4 vCPUs (AMD EPYC).", "r²SCAN+rVV10 single point, 88 runs: from 8 s (21 atoms, 12 k-points) to 46 s (27 atoms, 9 k-points) on 4 vCPUs, summing to 27 min.", "r²SCAN+rVV10 single point, 44 runs: from 5 s (27 atoms, 12 k-points) to 24 s (30 atoms, 12 k-points) on 16 vCPUs, summing to 8.2 min.", "r²SCAN DFPT permittivity and Born charges with their ground state (3 atoms, 243 k-points, further k-points of its own for the field's response): 26 s on 4 vCPUs (Intel Xeon).", "phono3py and FourPhonon, phonon Boltzmann transport with three-phonon scattering and randomly sampled four-phonon processes, after a fit of force constants to given forces (3 atoms, 5,733 three-phonon q-points): 7.0 min on 16 vCPUs (AMD EPYC).", "Together these used 5.9 vCPU-hours."]}}